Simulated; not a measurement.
{"formula": "SrHf15O31", "space_group": "P1", "property": "electric field gradients and quadrupole couplings", "method": {"name": "r²SCAN", "program": "dft", "known_error": "In our tests on 74 crystals, 83 quadrupole couplings of various elements lay typically 10% from the measured ones, and within 25% four times in five, though small ones can be far off."}, "notes": ["The gradients are for atoms at rest. Vzz is the tensor's principal value of largest size. A coupling is the size of eQVzz/h, for the isotope's tabulated quadrupole moment Q (Stone, IAEA, INDC(NDS)-0833, 2021). A site's number counts its element's sites in the structure's order.", "Spin–orbit coupling is left out, which can move the gradients at and beside Hf. In our tests it moved some heavy elements' by next to nothing, and Bi's in Bi₂Se₃ by over half.", "The remaining notes are on the crystal's structure and ground state.", "The gap in r²SCAN is typically 20 to 30% too narrow, by our tests."], "caution": "Some of these results are doubtful; see the notes after them.", "structure": {"cell": {"a": 6.851, "b": 7.955, "c": 10.365, "alpha": 90.05, "beta": 90.13, "gamma": 92.01}, "sites": [["Sr", "1a", 0.001, 0.0013, -0.0016], ["Hf", "1a", 0.0034, 0.0113, 0.5029], ["Hf", "1a", 0.0167, 0.443, 0.4629], ["Hf", "1a", 0.0172, 0.4473, 0.9665], ["Hf", "1a", 0.2492, 0.7626, 0.7147], ["Hf", "1a", 0.2622, 0.197, 0.2518], ["Hf", "1a", 0.2687, 0.1976, 0.7559], ["Hf", "1a", 0.2762, 0.758, 0.2232], ["Hf", "1a", 0.4928, 0.5069, 0.5105], ["Hf", "1a", 0.5, 0.5141, 0.0007], ["Hf", "1a", 0.5124, 0.9444, 0.9618], ["Hf", "1a", 0.5205, 0.9523, 0.4665], ["Hf", "1a", 0.7464, 0.2577, 0.2114], ["Hf", "1a", 0.7491, 0.6757, 0.2657], ["Hf", "1a", 0.7551, 0.2618, 0.7155], ["Hf", "1a", 0.7658, 0.6906, 0.7516], ["O", "1a", 0.0386, 0.6345, 0.3113], ["O", "1a", 0.0437, 0.2635, 0.1207], ["O", "1a", 0.0465, 0.6241, 0.8206], ["O", "1a", 0.0511, 0.2423, 0.6054], ["O", "1a", 0.2068, 0.6084, 0.07], ["O", "1a", 0.2145, 0.585, 0.5687], ["O", "1a", 0.2177, 0.9601, 0.3604], ["O", "1a", 0.2497, 0.967, 0.8481], ["O", "1a", 0.2932, 0.3792, 0.3924], ["O", "1a", 0.2964, 0.9766, 0.1198], ["O", "1a", 0.2961, 0.9936, 0.6005], ["O", "1a", 0.2979, 0.3695, 0.9039], ["O", "1a", 0.4514, 0.7003, 0.8575], ["O", "1a", 0.4643, 0.3425, 0.1496], ["O", "1a", 0.4675, 0.335, 0.6486], ["O", "1a", 0.4764, 0.712, 0.363], ["O", "1a", 0.5429, 0.1312, 0.3309], ["O", "1a", 0.5431, 0.7386, 0.6131], ["O", "1a", 0.5504, 0.736, 0.1199], ["O", "1a", 0.5591, 0.1332, 0.8294], ["O", "1a", 0.6946, 0.0745, 0.088], ["O", "1a", 0.7172, 0.463, 0.3674], ["O", "1a", 0.7211, 0.0821, 0.5746], ["O", "1a", 0.7218, 0.4656, 0.8645], ["O", "1a", 0.7632, 0.8519, 0.8936], ["O", "1a", 0.7919, 0.4977, 0.1078], ["O", "1a", 0.795, 0.4867, 0.6045], ["O", "1a", 0.7995, 0.8773, 0.3844], ["O", "1a", 0.9664, 0.8358, 0.6448], ["O", "1a", 0.968, 0.2137, 0.357], ["O", "1a", 0.9809, 0.2311, 0.8448]], "relaxed_in": "r²SCAN", "starting_structure": "a calculated one from the Open Quantum Materials Database"}, "values": {"sites": {"Sr": {"Vzz_1e21_V_per_m2": 16.6, "asymmetry": 0.6, "isotope": "87Sr", "quadrupole_coupling_size_MHz": 123, "highest_NQR_line_MHz": 19.8}, "Hf1": {"Vzz_1e21_V_per_m2": -10.2, "asymmetry": 0.95, "isotope": "177Hf", "quadrupole_coupling_size_MHz": 830, "highest_NQR_line_MHz": 161}, "Hf2": {"Vzz_1e21_V_per_m2": 16.8, "asymmetry": 0.39, "isotope": "177Hf", "quadrupole_coupling_size_MHz": 1369, "highest_NQR_line_MHz": 289}, "Hf3": {"Vzz_1e21_V_per_m2": -11.5, "asymmetry": 0.69, "isotope": "177Hf", "quadrupole_coupling_size_MHz": 934, "highest_NQR_line_MHz": 190}, "Hf4": {"Vzz_1e21_V_per_m2": -14.3, "asymmetry": 0.49, "isotope": "177Hf", "quadrupole_coupling_size_MHz": 1163, "highest_NQR_line_MHz": 243}, "Hf5": {"Vzz_1e21_V_per_m2": -10.1, "asymmetry": 0.59, "isotope": "177Hf", "quadrupole_coupling_size_MHz": 823, "highest_NQR_line_MHz": 170}, "Hf6": {"Vzz_1e21_V_per_m2": -14.2, "asymmetry": 0.62, "isotope": "177Hf", "quadrupole_coupling_size_MHz": 1158, "highest_NQR_line_MHz": 238}, "Hf7": {"Vzz_1e21_V_per_m2": 31.8, "asymmetry": 0.67, "isotope": "177Hf", "quadrupole_coupling_size_MHz": 2587, "highest_NQR_line_MHz": 528}, "Hf8": {"Vzz_1e21_V_per_m2": 10.5, "asymmetry": 0.41, "isotope": "177Hf", "quadrupole_coupling_size_MHz": 852, "highest_NQR_line_MHz": 180}, "Hf9": {"Vzz_1e21_V_per_m2": 18.9, "asymmetry": 0.79, "isotope": "177Hf", "quadrupole_coupling_size_MHz": 1540, "highest_NQR_line_MHz": 308}, "Hf10": {"Vzz_1e21_V_per_m2": 19.5, "asymmetry": 0.78, "isotope": "177Hf", "quadrupole_coupling_size_MHz": 1585, "highest_NQR_line_MHz": 318}, "Hf11": {"Vzz_1e21_V_per_m2": -14.1, "asymmetry": 0.82, "isotope": "177Hf", "quadrupole_coupling_size_MHz": 1147, "highest_NQR_line_MHz": 228}, "Hf12": {"Vzz_1e21_V_per_m2": 14.1, "asymmetry": 0.84, "isotope": "177Hf", "quadrupole_coupling_size_MHz": 1150, "highest_NQR_line_MHz": 228}, "Hf13": {"Vzz_1e21_V_per_m2": 44.8, "asymmetry": 0.22, "isotope": "177Hf", "quadrupole_coupling_size_MHz": 3652, "highest_NQR_line_MHz": 779}, "Hf14": {"Vzz_1e21_V_per_m2": 17.4, "asymmetry": 0.43, "isotope": "177Hf", "quadrupole_coupling_size_MHz": 1417, "highest_NQR_line_MHz": 298}, "Hf15": {"Vzz_1e21_V_per_m2": -17.7, "asymmetry": 0.2, "isotope": "177Hf", "quadrupole_coupling_size_MHz": 1440, "highest_NQR_line_MHz": 307}, "O1": {"Vzz_1e21_V_per_m2": -4.13, "asymmetry": 0.92, "Vzz_axis": "at 90° to its shortest bond (to Hf)", "isotope": "17O", "quadrupole_coupling_size_MHz": 2.56, "highest_NQR_line_MHz": 0.685}, "O2": {"Vzz_1e21_V_per_m2": -2.46, "asymmetry": 0.23, "Vzz_axis": "at 80° to its shortest bond (to Hf)", "isotope": "17O", "quadrupole_coupling_size_MHz": 1.52, "highest_NQR_line_MHz": 0.451}, "O3": {"Vzz_1e21_V_per_m2": 1.05, "asymmetry": 0.79, "Vzz_axis": "at 25° to its shortest bond (to Hf)", "isotope": "17O", "quadrupole_coupling_size_MHz": 0.65, "highest_NQR_line_MHz": 0.178}, "O4": {"Vzz_1e21_V_per_m2": 1.65, "asymmetry": 0.86, "Vzz_axis": "towards a neighbouring Hf", "isotope": "17O", "quadrupole_coupling_size_MHz": 1.02, "highest_NQR_line_MHz": 0.277}, "O5": {"Vzz_1e21_V_per_m2": -3.13, "asymmetry": 0.62, "Vzz_axis": "at 81° to its shortest bond (to Hf)", "isotope": "17O", "quadrupole_coupling_size_MHz": 1.94, "highest_NQR_line_MHz": 0.545}, "O6": {"Vzz_1e21_V_per_m2": -0.87, "asymmetry": 0.99, "isotope": "17O", "quadrupole_coupling_size_MHz": 0.536, "highest_NQR_line_MHz": 0.142}, "O7": {"Vzz_1e21_V_per_m2": 1.3, "asymmetry": 0.94, "Vzz_axis": "at 62° to its shortest bond (to Hf)", "isotope": "17O", "quadrupole_coupling_size_MHz": 0.803, "highest_NQR_line_MHz": 0.215}, "O8": {"Vzz_1e21_V_per_m2": -2.93, "asymmetry": 0.39, "Vzz_axis": "at 71° to its shortest bond (to Hf)", "isotope": "17O", "quadrupole_coupling_size_MHz": 1.81, "highest_NQR_line_MHz": 0.529}, "O9": {"Vzz_1e21_V_per_m2": 1.24, "asymmetry": 0.38, "Vzz_axis": "at 21° to its shortest bond (to Hf)", "isotope": "17O", "quadrupole_coupling_size_MHz": 0.766, "highest_NQR_line_MHz": 0.224}, "O10": {"Vzz_1e21_V_per_m2": -3.18, "asymmetry": 0.27, "Vzz_axis": "at 61° to its shortest bond (to Hf)", "isotope": "17O", "quadrupole_coupling_size_MHz": 1.97, "highest_NQR_line_MHz": 0.582}, "O11": {"Vzz_1e21_V_per_m2": -1.31, "asymmetry": 0.83, "Vzz_axis": "at 67° to its shortest bond (to Hf)", "isotope": "17O", "quadrupole_coupling_size_MHz": 0.808, "highest_NQR_line_MHz": 0.22}, "O12": {"Vzz_1e21_V_per_m2": 1.84, "asymmetry": 0.56, "Vzz_axis": "at 52° to its shortest bond (to Hf)", "isotope": "17O", "quadrupole_coupling_size_MHz": 1.14, "highest_NQR_line_MHz": 0.324}, "O13": {"Vzz_1e21_V_per_m2": -1.86, "asymmetry": 0.33, "Vzz_axis": "at 58° to its shortest bond (to Hf)", "isotope": "17O", "quadrupole_coupling_size_MHz": 1.15, "highest_NQR_line_MHz": 0.339}, "O14": {"Vzz_1e21_V_per_m2": -1.35, "asymmetry": 0.42, "Vzz_axis": "at 81° to its shortest bond (to Hf)", "isotope": "17O", "quadrupole_coupling_size_MHz": 0.834, "highest_NQR_line_MHz": 0.242}, "O15": {"Vzz_1e21_V_per_m2": 0.42, "asymmetry": 0.64, "Vzz_axis": "towards a neighbouring Hf", "isotope": "17O", "quadrupole_coupling_size_MHz": 0.258, "highest_NQR_line_MHz": 0.073}, "O16": {"Vzz_1e21_V_per_m2": 0.89, "asymmetry": 0.85, "Vzz_axis": "at 58° to its shortest bond (to Hf)", "isotope": "17O", "quadrupole_coupling_size_MHz": 0.551, "highest_NQR_line_MHz": 0.149}, "O17": {"Vzz_1e21_V_per_m2": -1.47, "asymmetry": 0.75, "Vzz_axis": "at 78° to its shortest bond (to Hf)", "isotope": "17O", "quadrupole_coupling_size_MHz": 0.907, "highest_NQR_line_MHz": 0.25}, "O18": {"Vzz_1e21_V_per_m2": 1.32, "asymmetry": 0.08, "Vzz_axis": "at 80° to its shortest bond (to Hf)", "isotope": "17O", "quadrupole_coupling_size_MHz": 0.814, "highest_NQR_line_MHz": 0.244}, "O19": {"Vzz_1e21_V_per_m2": -1.89, "asymmetry": 0.68, "Vzz_axis": "at 69° to its shortest bond (to Hf)", "isotope": "17O", "quadrupole_coupling_size_MHz": 1.17, "highest_NQR_line_MHz": 0.326}, "O20": {"Vzz_1e21_V_per_m2": -1.95, "asymmetry": 0.82, "Vzz_axis": "at 76° to its shortest bond (to Hf)", "isotope": "17O", "quadrupole_coupling_size_MHz": 1.21, "highest_NQR_line_MHz": 0.33}, "O21": {"Vzz_1e21_V_per_m2": -2.74, "asymmetry": 0.4, "Vzz_axis": "at 74° to its shortest bond (to Hf)", "isotope": "17O", "quadrupole_coupling_size_MHz": 1.7, "highest_NQR_line_MHz": 0.494}, "O22": {"Vzz_1e21_V_per_m2": 1.01, "asymmetry": 0.53, "Vzz_axis": "at 54° to its shortest bond (to Hf)", "isotope": "17O", "quadrupole_coupling_size_MHz": 0.625, "highest_NQR_line_MHz": 0.179}, "O23": {"Vzz_1e21_V_per_m2": -1.63, "asymmetry": 0.71, "Vzz_axis": "at 88° to its shortest bond (to Hf)", "isotope": "17O", "quadrupole_coupling_size_MHz": 1.01, "highest_NQR_line_MHz": 0.28}, "O24": {"Vzz_1e21_V_per_m2": -0.79, "asymmetry": 0.96, "Vzz_axis": "at 69° to its shortest bond (to Hf)", "isotope": "17O", "quadrupole_coupling_size_MHz": 0.492, "highest_NQR_line_MHz": 0.131}, "O25": {"Vzz_1e21_V_per_m2": -3.46, "asymmetry": 0.05, "Vzz_axis": "at 53° to its shortest bond (to Hf)", "isotope": "17O", "quadrupole_coupling_size_MHz": 2.14, "highest_NQR_line_MHz": 0.642}, "O26": {"Vzz_1e21_V_per_m2": -2.44, "asymmetry": 0.63, "Vzz_axis": "at 61° to its shortest bond (to Hf)", "isotope": "17O", "quadrupole_coupling_size_MHz": 1.51, "highest_NQR_line_MHz": 0.424}, "O27": {"Vzz_1e21_V_per_m2": -0.87, "asymmetry": 0.16, "Vzz_axis": "at 58° to its shortest bond (to Hf)", "isotope": "17O", "quadrupole_coupling_size_MHz": 0.541, "highest_NQR_line_MHz": 0.162}, "O28": {"Vzz_1e21_V_per_m2": 2.12, "asymmetry": 0.74, "Vzz_axis": "at 37° to its shortest bond (to Hf)", "isotope": "17O", "quadrupole_coupling_size_MHz": 1.31, "highest_NQR_line_MHz": 0.362}, "O29": {"Vzz_1e21_V_per_m2": 1.11, "asymmetry": 0.83, "Vzz_axis": "towards a neighbouring Hf", "isotope": "17O", "quadrupole_coupling_size_MHz": 0.686, "highest_NQR_line_MHz": 0.187}, "O30": {"Vzz_1e21_V_per_m2": -0.89, "asymmetry": 0.28, "Vzz_axis": "at 60° to its shortest bond (to Hf)", "isotope": "17O", "quadrupole_coupling_size_MHz": 0.549, "highest_NQR_line_MHz": 0.162}, "O31": {"Vzz_1e21_V_per_m2": -1.26, "asymmetry": 0.88, "Vzz_axis": "at 41° to its shortest bond (to Hf)", "isotope": "17O", "quadrupole_coupling_size_MHz": 0.778, "highest_NQR_line_MHz": 0.21}}}, "ground_state": {"method": "r²SCAN", "program": "dft", "energy_above_hull_meV_per_atom": 69, "magnetic_order": "none"}, "notes_on_the_results": {"notes": ["By Löwdin's projections, O1's p orbital along the axis of Vzz holds 1.73 electrons, and the two across it 1.64 each on average; O10's p orbital along the axis of Vzz holds 1.71 electrons, and the two across it 1.65 each on average; O25's p orbital along the axis of Vzz holds 1.69 electrons, and the two across it 1.64 each on average. These counts move charge from anions to cations, so they compare only between sites with like neighbours, and to about 0.03 electron. In our tests an imbalance of under 0.2 electron followed the gradient poorly.", "Where the asymmetry is near 1, Vzz's sign and axis say little."]}, "run_times": {"this_property": ["r²SCAN single point with electric field gradients (47 atoms, 72 k-points): 97 s on 16 vCPUs (AMD EPYC).", "r²SCAN single point (47 atoms, 72 k-points): 2.3 min on 16 vCPUs (AMD EPYC).", "Together these used 62 vCPU-minutes."]}}